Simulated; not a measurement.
{"formula": "NbIr3", "space_group": "Pm-3m", "property": "electric field gradients and quadrupole couplings", "method": {"name": "r²SCAN", "program": "dft", "known_error": "These runs use's own PAW data, which differ from the ground state's."}, "notes": ["The gradients are for atoms at rest. Vzz is the tensor's principal value of largest size. A coupling is the size of eQVzz/h, for the isotope's tabulated quadrupole moment Q (Stone, IAEA, INDC(NDS)-0833, 2021).", "Spin–orbit coupling is left out, which can move the gradients at and beside Ir. In our tests it moved some heavy elements' by next to nothing, and Bi's in Bi₂Se₃ by over half.", "The remaining notes are on the crystal's structure and ground state.", "A real form can lie above another if it is made at high pressure or temperature. DFT can also misrank two forms, as r²SCAN puts rutile above anatase, and hcp Co above bcc."], "caution": "Some of these results are doubtful; see the notes after them.", "structure": {"cell": {"a": 3.899}, "sites": [["Nb", "1a", 0, 0, 0], ["Ir", "3c", 0, 0.5, 0.5]], "relaxed_in": "r²SCAN", "starting_structure": "a measured one from the Crystallography Open Database"}, "values": {"sites": {"Nb": {"Vzz_1e21_V_per_m2": 0.0}, "Ir": {"Vzz_1e21_V_per_m2": -1.66, "asymmetry": 0.0, "Vzz_axis": "along ⟨100⟩", "isotope": "191Ir", "quadrupole_coupling_size_MHz": 32.8, "highest_NQR_line_MHz": 16.4}}}, "ground_state": {"method": "r²SCAN", "program": "dft", "energy_above_hull_meV_per_atom": 9, "magnetic_order": "none"}, "notes_on_the_results": {"notes": ["At Ir, a coarser mesh of k-points changes the gradient by 8%.", "Among the atoms of Ir, Vzz lies along 3 different directions.", "By Löwdin's projections in the DFT code, Ir's d orbitals hold 7.89 electrons, and dxy + dx²−y² − (dxz + dyz)/2 − dz² is +0.03, with z along the axis of Vzz. These counts move charge from anions to cations, so they compare only between sites with like neighbours, and to about 0.03 electron. A positive imbalance makes Vzz more positive, but uneven p orbitals, which aren't counted, often outweigh it.", "The gradient at Ir is less sure than the known error says.", "The remaining notes are on the crystal's structure and ground state.", "The crystal lies 9 meV per atom above another structure of this formula, one built by analogy with a form of NbRh₃, in space group P6_3/mmc."]}, "run_times": {"this_property": ["r²SCAN single point with electric field gradients (4 atoms, 16,000 k-points): 40 s on 4 vCPUs (Intel Xeon).", "r²SCAN single point with electric field gradients on a coarser k-mesh as a check (4 atoms, 6,912 k-points): 15 s on 4 vCPUs (Intel Xeon).", "r²SCAN single point (4 atoms, 3,456 k-points): 10 s on 4 vCPUs (Intel Xeon).", "Together these used 4.3 vCPU-minutes."]}}